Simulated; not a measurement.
{"formula": "Sc4Ni2C5", "space_group": "Pmm2", "property": "electric field gradients and quadrupole couplings", "method": {"name": "r²SCAN", "program": "our DFT code", "known_error": "In our tests on 74 crystals, 83 quadrupole couplings of various elements lay typically 10% from the measured ones, and within 25% four times in five, though small ones can be far off."}, "notes": ["The gradients are for atoms at rest. Vzz is the tensor's principal value of largest size. A coupling is the size of eQVzz/h, for the isotope's tabulated quadrupole moment Q (Stone, IAEA, INDC(NDS)-0833, 2021). A site's number counts its element's sites in the structure's order.", "The gradient at Ni is less sure than the known error says. In our repeats of gradients over 0.3 × 10²¹ V/m² that passed our other checks, our DFT code's and VASP's sizes differed by over a quarter at 17 of 48 sites of Ni and 12 of 44 of Ir, against 4% of all others."], "caution": "Some of these results are doubtful; see the notes after them.", "values": {"sites": {"Sc1": {"Vzz_1e21_V_per_m2": 0.9, "asymmetry": 0.63, "Vzz_axis": "along b", "isotope": "45Sc", "quadrupole_coupling_size_MHz": 4.81, "highest_NQR_line_MHz": 0.988}, "Sc2": {"Vzz_1e21_V_per_m2": 2.51, "asymmetry": 0.03, "Vzz_axis": "along b (towards a neighbouring C)", "isotope": "45Sc", "quadrupole_coupling_size_MHz": 13.3, "highest_NQR_line_MHz": 2.86}, "Sc3": {"Vzz_1e21_V_per_m2": -4.33, "asymmetry": 0.27, "Vzz_axis": "along b (towards a neighbouring C)", "isotope": "45Sc", "quadrupole_coupling_size_MHz": 23.1, "highest_NQR_line_MHz": 4.9}, "Ni": {"Vzz_1e21_V_per_m2": 4.71, "asymmetry": 0.63, "isotope": "61Ni", "quadrupole_coupling_size_MHz": 18.5, "highest_NQR_line_MHz": 9.81}, "C1": {"Vzz_1e21_V_per_m2": -1.46, "asymmetry": 0.43}, "C2": {"Vzz_1e21_V_per_m2": -2.51, "asymmetry": 0.61}, "C3": {"Vzz_1e21_V_per_m2": -2.48, "asymmetry": 0.01}}}, "structure": {"cell": {"a": 3.336, "b": 10.942, "c": 3.556}, "sites": [["Sc", "1a", 0, 0, 0], ["Sc", "1d", 0.5, 0.5, 0.2257], ["Sc", "2g", 0, 0.3021, 0.7245], ["Ni", "2h", 0.5, 0.1155, 0.5156], ["C", "1b", 0, 0.5, 0.7323], ["C", "2h", 0.5, 0.1694, 0.0147], ["C", "2h", 0.5, 0.2767, 0.2221]], "relaxed_in": "r²SCAN", "starting_structure": "a calculated one, made by putting other elements into a structure from the Materials Project or the Crystallography Open Database and relaxing it with the learned potential PET-OMat"}, "ground_state": {"method": "r²SCAN", "program": "our DFT code", "energy_above_hull_meV_per_atom": 0, "magnetic_order": "none"}, "notes_on_the_results": {"notes": ["At Ni, C1, C2 and C3, a coarser mesh of k-points may change the gradient by up to a quarter, or by 0.04 × 10²¹ V/m² where it is small."]}, "run_times": {"this_property": ["Our DFT code, r²SCAN single point with electric field gradients (11 atoms, 1,440 k-points): 21 s on 16 vCPUs (AMD EPYC).", "Our DFT code, r²SCAN single point with electric field gradients (11 atoms, 660 k-points): 34 s on 4 vCPUs (AMD EPYC).", "Together these used 7.9 vCPU-minutes."]}}